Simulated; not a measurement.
{"formula": "Y2Cu4AlSi3", "space_group": "P-4m2", "property": "optical response and colour of a metal", "method": {"name": "r²SCAN", "program": "dft", "known_error": "In our tests on 21 metals, its reflectance near 633 nm missed the measured one by 4 percentage points in the median, but by 19 to 28 in copper, TiN and AuAl₂, and in an earlier test by 38 in VN."}, "notes": ["The spectrum is that of independent particles, without local fields or spin–orbit coupling. The free electrons' damping isn't calculated, but taken as 0.1 eV. The transitions between bands are smeared by 0.1 eV, and their lifetimes, which would smooth peaks and dips, are left out.", "A reflectance is a flat surface's at normal incidence, and the colour is that of its mirror reflection in daylight. They and ε are means over polarisations. The film is free-standing and has that mean ε, and the sunlight is AM1.5G. The sphere is far smaller than the wavelength, and a value for a range is a mean over photon energy. The dip is the lowest clear local minimum from 390 to 750 nm, and its place is only rough.", "r²SCAN puts the filled d bands of Cu too high, so any transitions from them begin too low, in a true metal by some tenths of an eV.", "The lowest plasmon is taken as the first energy at which ε₁ rises through zero with an ε₂ under 2, or under 5 if that zero is sharp. The strongest peak of energy loss can lie far higher. Over 8 eV ε₁ often grazes zero, so the plasmon can be many eV wide, and another zero could have counted. Its energy hasn't been tested against measurement."], "structure": {"cell": {"a": 3.948, "c": 10.15}, "sites": [["Y", "2g", 0, 0.5, 0.2408], ["Cu", "1a", 0, 0, 0], ["Cu", "1b", 0.5, 0.5, 0], ["Cu", "2g", 0, 0.5, 0.6396], ["Al", "1c", 0.5, 0.5, 0.5], ["Si", "1d", 0, 0, 0.5], ["Si", "2g", 0, 0.5, 0.8687]], "relaxed_in": "r²SCAN", "starting_structure": "a calculated one from the Alexandria database"}, "values": {"unscreened_plasma_energy_of_free_electrons_eV": 4.75, "least_unscreened_plasma_energy_over_polarisations_eV": 4.29, "polarisation_of_plasmon_and_onset": "across c", "lowest_plasmon_eV": 15.87, "interband_onset_eV": null, "reflectance_percent": {"450 nm": 51, "550 nm": 45, "633 nm": 48, "650 nm": 48}, "permittivity_at_633_nm": {"ε1": 2.6, "ε2": 17}, "dip_in_reflectance": {"wavelength_nm": 530, "reflectance_percent": 45}, "interband_ε2": {"0.5 eV": 61, "0.75 eV": 28, "1 eV": 22, "1.25 eV": 16, "1.5 eV": 14, "2 eV": 16, "3 eV": 14, "5 eV": 9.2}, "colour_CIELAB": {"L*": 74, "a*": 4, "b*": -4, "C*": 5}, "sunlight_absorbed_by_an_opaque_piece_percent": 45, "daylight_through_a_10_nm_film_percent": 28, "width_of_hyperbolic_range_eV": 0.0, "absorption_of_a_small_sphere_in_water_um2_per_um3": {"400 to 700 nm": 14, "700 to 1350 nm": 7.8}, "mean_interband_ε2_from_800_to_2500_nm": 24}, "ground_state": {"method": "r²SCAN", "program": "dft", "energy_above_hull_meV_per_atom": 10, "magnetic_order": "none"}, "notes_on_the_results": {"notes": ["The free electrons' plasma energy is 4.75 eV (5.0 across c and 4.3 along c). The plasmon is given for light polarised across c, where the crystal conducts best. That polarisation's ε₁ first rises through zero at 1.47 eV, but with an ε₂ of 17 that is too damped to count as a plasmon. The lowest zero that is sharp, or has little loss, is the plasmon at 15.87 eV.", "Up to 8 eV, the mean ε₂ of the transitions between bands has a local peak of 19 at 2.6 eV. For light polarised across c, the ε₂ of the transitions between bands is already over 1 at 0.3 eV, the lowest energy that is looked at, so no onset is given. A clear window, in which it stays under 1 just above the plasmon, is looked for only where the plasmon lies under 5 eV.", "At 633 nm, depending on the polarisation, it reflects 49% across c and 47% along c, a contrast of 3 points by the unrounded values.", "The absorption of a small sphere of it in water has no strong, clear peak between 0.5 and 5 eV, but rises to 59 μm² per μm³ by 5 eV. The sphere's plasmon needs ε₁ near −3.5 and a small ε₂.", "From 2.72 eV to 3.63 eV, ε₁ is negative for one polarisation and positive for another, and that is the widest of several such stretches. But to count as hyperbolic it has to be larger in size than ε₂ in both, and no such range is 0.05 eV wide. Within that stretch it comes nearest at 2.96 eV, where ε is −2.3 + 16i across c and 2.1 + 13i along c."]}, "run_times": {"this_property": ["r²SCAN single point with independent-particle optics (10 atoms, 384 k-points, 192-point k-mesh for the optics, 116 bands, k·p interpolation between the k-points): 65 s on 4 vCPUs (AMD EPYC)."]}}